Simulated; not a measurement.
{"formula": "NbWMo2", "space_group": "Immm", "property": "optical response and colour of a metal", "method": {"name": "r²SCAN", "program": "dft", "known_error": "In our tests on 21 metals, its reflectance near 633 nm missed the measured one by 4 percentage points in the median, but by 19 to 28 in copper, TiN and AuAl₂, and in an earlier test by 38 in VN."}, "notes": ["The spectrum is that of independent particles, without local fields or spin–orbit coupling. The free electrons' damping isn't calculated, but taken as 0.1 eV. The transitions between bands are smeared by 0.1 eV, and their lifetimes, which would smooth peaks and dips, are left out.", "A reflectance is a flat surface's at normal incidence, and the colour is that of its mirror reflection in daylight. They and ε are means over polarisations. The film is free-standing and has that mean ε, and the sunlight is AM1.5G. The sphere is far smaller than the wavelength, and a value for a range is a mean over photon energy.", "The lowest plasmon is taken as the first energy at which ε₁ rises through zero with an ε₂ under 2, or under 5 if that zero is sharp. The strongest peak of energy loss can lie far higher. Over 8 eV ε₁ often grazes zero, so the plasmon can be many eV wide, and another zero could have counted. Its energy hasn't been tested against measurement."], "structure": {"cell": {"a": 3.188, "b": 4.526, "c": 8.994}, "sites": [["Nb", "2a", 0, 0, 0], ["W", "2c", 0.5, 0.5, 0], ["Mo", "4j", 0.5, 0, 0.2525]], "relaxed_in": "r²SCAN", "starting_structure": "a calculated one, made by putting other elements into a structure from the Materials Project or the Crystallography Open Database and relaxing it with the learned potential PET-OMat"}, "values": {"unscreened_plasma_energy_of_free_electrons_eV": 7.33, "least_unscreened_plasma_energy_over_polarisations_eV": 6.81, "polarisation_of_plasmon_and_onset": "along b", "lowest_plasmon_eV": 10.98, "interband_onset_eV": null, "reflectance_percent": {"450 nm": 60, "550 nm": 59, "633 nm": 60, "650 nm": 61}, "permittivity_at_633_nm": {"ε1": -2.0, "ε2": 28}, "interband_ε2": {"0.5 eV": 42, "0.75 eV": 28, "1 eV": 33, "1.25 eV": 35, "1.5 eV": 33, "2 eV": 27, "3 eV": 20, "5 eV": 23}, "plasmonic_quality_−ε1/ε2_at_633_nm": 0.07, "colour_CIELAB": {"L*": 81, "a*": 1, "b*": -1, "C*": 1}, "sunlight_absorbed_by_an_opaque_piece_percent": 34, "daylight_through_a_10_nm_film_percent": 15, "width_of_hyperbolic_range_eV": 0.0, "absorption_of_a_small_sphere_in_water_um2_per_um3": {"400 to 700 nm": 10, "700 to 1350 nm": 3.9}, "mean_interband_ε2_from_800_to_2500_nm": 33}, "ground_state": {"method": "r²SCAN", "program": "dft", "energy_above_hull_meV_per_atom": 43, "magnetic_order": "none"}, "notes_on_the_results": {"notes": ["The free electrons' plasma energy is 7.33 eV (7.5 along a, 7.7 along b and 6.8 along c). The plasmon is given for light polarised along b, where the crystal conducts best. That polarisation's ε₁ first rises through zero at 2.10 eV, but with an ε₂ of 25 that is too damped to count as a plasmon. The lowest zero that is sharp, or has little loss, is the plasmon at 10.98 eV.", "Up to 8 eV, the mean ε₂ of the transitions between bands has local peaks of 35 at 1.2 eV and 23 at 4.8 eV. For light polarised along b, the ε₂ of the transitions between bands is already over 1 at 0.3 eV, the lowest energy that is looked at, so no onset is given. A clear window, in which it stays under 1 just above the plasmon, is looked for only where the plasmon lies under 5 eV.", "The absorption of a small sphere of it in water has no strong, clear peak between 0.5 and 5 eV, but rises to 23 μm² per μm³ by 5 eV. The sphere's plasmon needs ε₁ near −3.5 and a small ε₂.", "From 2.10 eV to 2.58 eV, ε₁ is negative for one polarisation and positive for another, and that is the widest of several such stretches. But to count as hyperbolic it has to be larger in size than ε₂ in both, and no such range is 0.05 eV wide. Within that stretch it comes nearest at 2.32 eV, where ε is −1.5 + 28i along a, 1.5 + 26i along b and −1.0 + 28i along c.", "The remaining notes are on the crystal's structure and ground state.", "The crystal lies 43 meV per atom above another structure of this formula, one from OQMD in space group Fm-3m."]}, "run_times": {"this_property": ["r²SCAN single point with independent-particle optics (4 atoms, 960 k-points, 41 empty bands, k·p interpolation between the k-points): 7.7 min on 4 vCPUs (AMD EPYC)."]}}